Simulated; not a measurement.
{"formula": "SrLa5Au6", "space_group": "Cmmm", "property": "relaxed structure and formation energy", "method": {"name": "r²SCAN", "program": "our DFT code", "known_error": "On alloys and other crystals with few anions or none in our tests, it missed measured formation enthalpies by 0.05 eV per atom and volumes by 1.5% on average. Its competing phases and elements may have used any of our builds. Put on one zero, their energies agreed within 0.13 meV per atom in nine of ten, but about one magnetic run in fifty ended in another state."}, "notes": ["A learned potential took the relaxation's first steps, and DFT finished it. No distortion of lower symmetry was looked for, except any that an order of spins or orbitals brings, so the crystal may be unstable against one.", "The values with spin–orbit coupling rest on a further run, with no atom moved. All the others leave it out. In our tests on six compounds, our DFT code and VASP differed by 0.01 eV per atom on average in the coupling's effect on the formation energy.", "The hull is built from a list of measured and predicted phases of these elements, in the same method. Most of those were relaxed by a learned potential and then loosely by DFT, which in a few left the potential's cell as it was.", "In our tests the cohesive energies of 22 transition metals missed by 0.4 eV per atom on average, and a compound carries its elements' errors in proportion.", "The states at the Fermi level are averaged over about 0.1 eV.", "A label such as La1 counts that element's sites, in the structure's order.", "The formation energy is relative to fcc Sr (ferromagnetic in r²SCAN, unlike the real metal; the moments lower that metal by about 8 meV per Sr atom), double hcp La and fcc Au.", "Our list of phases has no other structure of this formula, so none was compared."], "structure": {"cell": {"a": 5.336, "b": 16.064, "c": 7.547}, "sites": [["Sr", "2a", 0, 0, 0], ["La", "2d", 0, 0, 0.5], ["La", "4i", 0, 0.3376, 0], ["La", "4j", 0, 0.3341, 0.5], ["Au", "4l", 0, 0.5, 0.2641], ["Au", "8n", 0, 0.173, 0.251]], "relaxed_in": "r²SCAN", "before_relaxation": {"source": "a calculated one from the Alexandria database", "space_group": "Cmmm", "cell": {"a": 5.37, "b": 16.152, "c": 7.543}, "sites": [["Sr", "2a", 0, 0, 0], ["La", "2d", 0, 0, 0.5], ["La", "4i", 0, 0.3369, 0], ["La", "4j", 0, 0.3341, 0.5], ["Au", "4l", 0, 0.5, 0.263], ["Au", "8n", 0, 0.1729, 0.2526]]}}, "values": {"formation_energy_eV_per_atom": -0.833, "energy_above_hull_meV_per_atom": 54, "cohesive_energy_eV_per_atom": 4.33, "band_gap_eV": 0.0, "states_at_fermi_level_per_eV_per_atom": 0.75, "unenhanced_sommerfeld_coefficient_mJ_per_K2_per_mol_of_atoms": 1.77, "density_g_per_cm3": 10.08, "volume_Å3_per_atom": 26.95, "magnetic_order": "none", "formation_energy_with_spin_orbit_eV_per_atom": -0.848, "band_gap_with_spin_orbit_eV": 0.0, "states_at_fermi_level_with_spin_orbit_per_eV_per_atom": 0.74, "dimensions_of_bonding": 3, "is_polar": false, "nearest_neighbours_Å": {"La–Au": 3.2, "Sr–Au": 3.33}, "neighbours": {"Sr": "8 Au (4 at 3.33 and 4 at 3.36 Å) and 6 La (4 at 3.73 and 2 at 3.77 Å)", "La1": "8 Au (4 at 3.21 and 4 at 3.36 Å), 4 La at 3.77 Å and 2 Sr at 3.77 Å", "La2": "8 Au (2 at 3.25 and 6 at 3.28 Å), 2 Sr at 3.73 Å and 4 La (2 at 3.77 and 2 at 3.88 Å)", "La3": "8 Au (2 at 3.20, 2 at 3.21 and 4 at 3.27 Å) and 6 La (4 at 3.77 and 2 at 3.80 Å)", "Au1": "6 La (4 at 3.21 and 2 at 3.28 Å), 2 Sr at 3.33 Å and 1 Au at 3.56 Å", "Au2": "7 La at 3.20 to 3.36 Å and 1 Sr at 3.36 Å"}, "lowest_mixture_of_other_formulas": [{"formula": "LaAu", "space_group": "Cmcm", "share_of_atoms": 0.833, "formation_energy_eV_per_atom": -0.9, "structure_is_from": "the Materials Project"}, {"formula": "SrAu", "space_group": "P2_1/m", "share_of_atoms": 0.167, "formation_energy_eV_per_atom": -0.822, "structure_is_from": "the Materials Project"}], "energy_above_that_mixture_meV_per_atom": 54}, "notes_on_the_results": {"notes": ["No lower state came from starting with parallel or opposed spins."]}, "run_times": {"relaxation_and_ground_state": ["The learned potential PET-MAD, first guess at the structure, which DFT may not use (12 atoms): 12 s on 4 vCPUs (AMD EPYC).", "Our DFT code, r²SCAN single point, 10 runs (12 atoms): from 19 s (120 k-points, light settings) to 93 s (120 k-points, spin-polarised, light settings) on 4 vCPUs (Intel Xeon), summing to 7.5 min.", "Our DFT code, r²SCAN single point (12 atoms, 270 k-points): 18 s on 16 vCPUs (Intel Xeon).", "Our DFT code, r²SCAN relaxation (12 atoms, 144 k-points, 4 steps): 21 s on 16 vCPUs (Intel Xeon).", "Our DFT code, r²SCAN single point with band energies (12 atoms, 144 k-points, bands at 116 k-points): 25 s on 16 vCPUs (Intel Xeon).", "Our DFT code, r²SCAN single point with density of states (12 atoms, 72 k-points, 576-point k-mesh for the density of states): 21 s on 16 vCPUs (Intel Xeon).", "Our DFT code, r²SCAN+SOC single point with density of states (12 atoms, 72 k-points, 576-point k-mesh for the density of states): 80 s on 16 vCPUs (Intel Xeon).", "Together these used 75 vCPU-minutes."]}}